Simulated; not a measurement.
{"formula": "TlLaCdBr6", "space_group": "P-31c", "property": "Bader charges", "method": {"name": "r²SCAN+rVV10, with Bader's analysis of the density", "program": "our DFT code", "known_error": "In our tests on over 100 crystals, our DFT code's and VASP's mean charges of an element differed by 0.01 e in the median, and by about 0.3 e at most, in perchlorates, where our DFT code's match a calculation with all the electrons."}, "notes": ["A Bader charge is not an oxidation state: in a salt it's usually smaller, and in an alloy it also counts how the atoms share the space.", "Our own script averages the atoms' charges, and gives any maximum of the density on a bond between two like atoms of a non-metal or metalloid to those atoms.", "The values leave out spin–orbit coupling.", "The remaining notes are on the crystal's structure and ground state.", "Without spin–orbit coupling, the gap in r²SCAN+rVV10 of a halide of Tl or Pb is typically about 10% too narrow."], "values": {"mean_charges_e": {"Tl": 0.73, "La": 2.03, "Cd": 1.1, "Br": -0.64}, "mean_basin_volumes_Å3": {"Tl": 32.9, "La": 21.9, "Cd": 17.1, "Br": 41.0}}, "structure": {"cell": {"a": 7.383, "c": 13.775}, "sites": [["Tl", "2b", 0, 0, 0], ["La", "2c", "1/3", "2/3", 0.25], ["Cd", "2d", "2/3", "1/3", 0.25], ["Br", "12i", 0.0172, 0.3774, 0.6302]], "relaxed_in": "r²SCAN+rVV10", "starting_structure": "a calculated one from the Alexandria database"}, "ground_state": {"method": "r²SCAN+rVV10", "program": "our DFT code", "energy_above_hull_meV_per_atom": 83, "magnetic_order": "none"}, "notes_on_the_results": {"notes": ["The basins leave out 2% of the cell, where the density is under 0.001 electrons per bohr³."]}, "run_times": {"this_property": ["Our DFT code, r²SCAN+rVV10 single point with Bader charges (18 atoms, 75 k-points): 21 s on 16 vCPUs (Intel Xeon)."]}}